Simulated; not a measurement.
{"formula": "ScPdBi", "space_group": "F-43m", "property": "Seebeck coefficient against doping and temperature", "of": {"carriers": "holes"}, "method": {"name": "Boltzmann equation at a constant relaxation time, on r²SCAN's bands with spin–orbit coupling", "program": "The DFT code and BoltzTraP2 26.3.1", "known_error": "In our tests on 18 doped crystals with gaps under 1 eV in r²SCAN, it missed 76 measured coefficients by 24 μV/K in the median, and nine in ten by under 100."}, "notes": ["BoltzTraP2 interpolated the bands from 170 k-points that symmetry leaves distinct, and misses further points near the edges by about 1 meV.", "In an intermetallic compound of a transition metal, HSE06 can make the gap far too wide.", "The undoped values hang on the gap, and the coefficient above all on the assumption that electrons and holes have the same relaxation time.", "Each mass is that of one parabolic band with as many holes and the same conductivity or Seebeck coefficient. Those are of the holes alone, and count the undoped crystal's own among them.", "While one sign of carrier conducts, the coefficient depends on how the relaxation time changes with energy, and not on its length. The second set of values has scattering in proportion to the density of states, which in doped crystals missed measurements by more, nearly always falling short, and sometimes had the wrong sign.", "The highest power factor is sought among the dopings of 10¹⁷ to 10²¹ per cm³ that give the coefficient the carriers' own sign, and leave the Fermi level within 0.5 eV of the gap.", "Doping only moves the Fermi level in the static crystal's bands, which is crude at 10²¹ per cm³. Phonon drag and polarons are left out, and whether the crystal can be so doped or so heated isn't calculated.", "The remaining notes are on the crystal's structure and ground state.", "The ground state's two gaps alone don't show whether spin–orbit coupling has inverted the bands.", "Without spin–orbit coupling, the gap in r²SCAN of a compound of Pb, Bi or Po can be far wider than the real one, as it is in PbTe and Bi₂Te₃."], "caution": "Some of these results are doubtful; see the notes after them.", "structure": {"cell": {"a": 6.469}, "sites": [["Sc", "4a", 0, 0, 0], ["Pd", "4c", 0.25, 0.25, 0.25], ["Bi", "4b", 0.5, 0.5, 0.5]], "relaxed_in": "r²SCAN", "starting_structure": "a calculated one from the Materials Project"}, "values": {"net_doping_per_cm3": [1e+18, 1e+19, 1e+20, 1e+21], "seebeck_coefficient_microvolt_per_K": {"300 K": [162, 246, 99, 26], "600 K": [28, 73, 153, 52], "900 K": [8, 22, 115, 78]}, "seebeck_coefficient_with_scattering_by_density_of_states_microvolt_per_K": {"300 K": [290, 206, 65, 8], "600 K": [170, 172, 116, 19], "900 K": [130, 132, 125, 32]}, "conductivity_over_relaxation_time_1e18_per_ohm_m_s": {"300 K": [0.2, 0.67, 6.1, 47], "600 K": [2.2, 2.3, 6.1, 46], "900 K": [6.1, 6.2, 8.1, 45]}, "undoped_seebeck_coefficient_microvolt_per_K": {"300 K": 77, "600 K": 23, "900 K": 7}, "undoped_seebeck_coefficient_with_scattering_by_density_of_states_microvolt_per_K": {"300 K": 287, "600 K": 170, "900 K": 130}, "undoped_conductivity_over_relaxation_time_1e18_per_ohm_m_s": {"300 K": 0.18, "600 K": 2.1, "900 K": 6.1}, "undoped_carriers_of_each_sign_per_cm3": {"300 K": 1.8e+18, "600 K": 2.3e+19, "900 K": 6.8e+19}, "fermi_level_below_the_valence_band_top_eV": {"300 K": [-0.05, -0.01, 0.1, 0.41], "600 K": [-0.03, -0.02, 0.07, 0.4], "900 K": [-0.01, 0.0, 0.06, 0.39]}, "conductivity_mass_in_electron_masses": {"300 K": [0.43, 0.44, 0.46, 0.6], "600 K": [0.47, 0.47, 0.49, 0.61], "900 K": [0.51, 0.51, 0.52, 0.62]}, "seebeck_mass_in_electron_masses": {"300 K": [0.74, 0.74, 0.77, 0.85], "600 K": [0.77, 0.77, 0.78, 0.88], "900 K": [0.8, 0.8, 0.81, 0.91]}, "highest_power_factor_over_relaxation_time_1e10_W_per_m_K2_s": {"300 K": 6.2, "600 K": 16, "900 K": 29}, "doping_at_that_power_factor_per_cm3": {"300 K": 6e+19, "600 K": 2e+20, "900 K": 6e+20}, "seebeck_coefficient_at_that_power_factor_microvolt_per_K": {"300 K": 128, "600 K": 116, "900 K": 102}, "gap_of_these_bands_eV": 0.17}, "ground_state": {"method": "r²SCAN", "program": "dft", "energy_above_hull_meV_per_atom": 0, "magnetic_order": "none"}, "notes_on_the_results": {"notes": ["The undoped crystal's own electrons and holes change the coefficient by 10 μV/K or more up to 10¹⁹ per cm³ at 300 K, up to 10²⁰ at 600 K and up to 10²⁰ at 900 K, and the second set's often at heavier doping and lower temperature too. Those values hang on the gap, and on giving electrons and holes the same relaxation time. HSE06 gives these bands a gap of 0.24 eV.", "The bands have a gap of 0.17 eV, against a gap of 0.25 eV without spin–orbit coupling.", "Within 0.3 eV of their top, the valence bands have maxima at Γ (one valley, shared by 2 bands)."]}, "run_times": {"this_property": ["r²SCAN+SOC single point with band energies, 4 runs (3 atoms, 7×7×7 k-mesh): from 8 s (bands at 6 k-points) to 14 s (bands at 83 k-points) on 4 vCPUs (AMD EPYC), summing to 45 s.", "BoltzTraP2, band interpolation and Boltzmann transport (3 atoms, 12 bands, 170 irreducible k-points): 18 s on 4 vCPUs (AMD EPYC).", "BoltzTraP2, band interpolation and search for valleys (3 atoms, 12 bands, 170 irreducible k-points): 22 s on 4 vCPUs (Intel Xeon).", "Together these used 5.7 vCPU-minutes."]}}